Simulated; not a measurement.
{"formula": "Na3Ba2NpSe6", "space_group": "C2/m", "property": "magnetic ordering temperature, exchange couplings and magnons", "method": {"name": "r²SCAN+rVV10 fit to collinear orders' energies, with a classical Monte Carlo", "program": "The DFT code and UppASD 6.0.2", "known_error": "Our tests had too few crystals with such spins to give its error."}, "notes": ["These values belong to the calculated collinear order, which may well not be the real one, and another order would have others.", "The couplings are from the energies of collinear orders, with the relaxed crystal held. 10 runs were made, in cells of up to 24 atoms. The k-meshes have 30 to 32 points.", "The Curie–Weiss temperature is much rougher than an ordering temperature, and can have the wrong sign where couplings compete.", "With the same couplings, quantum spins S would have mean-field and Curie–Weiss temperatures (S + 1)/S times as large as these classical ones.", "The remaining notes are on the crystal's structure and ground state.", "A partly filled 5f shell has several states in r²SCAN, and a calculation can end in one that is up to 0.1 eV per atom above the lowest, with another gap and another ranking of the magnetic orders.", "The ground state's moments on neptunium are the spins alone, without the orbital moments that spin–orbit coupling brings. The real moments on neptunium, and their order, may be quite different, or they may vanish.", "r²SCAN puts the filled 5f levels of neptunium too high and the empty ones too low, so the real gap may be much wider than r²SCAN's.", "r²SCAN+rVV10 can choose the wrong magnetic order, or give one to a crystal that really has none."], "caution": "Some of these results are doubtful; see the notes after them.", "structure": {"cell": {"a": 7.811, "b": 13.457, "c": 7.185, "beta": 111.31}, "sites": [["Na", "2a", 0, 0, 0], ["Na", "4g", 0, 0.3362, 0], ["Ba", "4h", 0, 0.1685, 0.5], ["Np", "2d", 0, 0.5, 0.5], ["Se", "4i", 0.2883, 0, 0.732], ["Se", "8j", 0.2303, 0.3543, 0.7495]], "relaxed_in": "r²SCAN+rVV10", "starting_structure": "a calculated one from the Alexandria database"}, "values": {"neel_temperature_K": null}, "ground_state": {"method": "r²SCAN+rVV10", "program": "dft", "energy_above_hull_meV_per_atom": 61, "magnetic_order": "antiferromagnetic"}, "notes_on_the_results": {"notes": ["The fit is too poor for any of the figures below to be given as a value. Such a misfit comes from couplings of more than two spins, from orbitals that are filled differently in different orders, or from longer couplings than could be fitted.", "They are fitted to E = −Σ J e·e over pairs of unit vectors, so a positive J favours parallel spins. There are 4 couplings, out to 8.5 Å, which take in those of longer bonds. Of the couplings, 3 are too small to tell from none, and taken as none. The fit misses the energies by 14 meV per spin, where those energies span 46 meV per spin. The spins are Np 2.0 μB, as their shares of the net moment when all are parallel. Spin–orbit coupling is left out, and the functional describes the f moments of Np badly, so what follows may be far from the truth.", "The chief couplings in meV, each with the first atom's number of such neighbours and how their spins lie: Np–Np +8.1 (2 at 7.18 Å, opposed).", "All of one atom's couplings add up to: Np −16.3 meV. In such a sum each counts as positive where it favours this order. In the model, parallel spins lie 16 meV per spin below this order, with the structure held.", "Cooled in UppASD, the model ends in a spiral or canted state, 16 meV per spin below this order. In that state the Np–Np pairs at 7.18 Å that are opposed in this order have a mean cosine of +1.00. The gain is under twice what the fit misses its own energies by, so it doesn't show which state is really lower.", "In a classical Monte Carlo (UppASD) the cooled state orders at 2.1 K, against 63 K in mean field. That state isn't the collinear order that was calculated. Its couplings of over a twentieth of the strongest join the spins only into chains. The Monte Carlo's figure then rests on what little holds the order together, and on the shape of the sample that was simulated, so it isn't given as a value. Whether and where the real crystal orders would also depend on quantum fluctuations and on the anisotropy, which is left out. The Curie–Weiss temperature is +63 K for these classical spins."]}, "run_times": {"this_property": ["r²SCAN+rVV10 single point, 10 runs (24 atoms, spin-polarised): from 86 s (30 k-points) to 6.6 min (32 k-points) on 16 vCPUs (Intel Xeon), summing to 32 min.", "UppASD, classical Heisenberg Monte Carlo temperature scan with the model's ground state (2 spins and 2 couplings per cell, supercells of some thousands of spins): 68 s on 16 vCPUs (AMD EPYC).", "Together these used 8.9 vCPU-hours."]}}